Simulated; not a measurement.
{"film": "CoSi", "face": "CoSi(100)", "precursor": "Co2(CO)8", "co_reactants": ["SiH2I2"], "about": "A calculated cycle of thermal atomic layer deposition (ALD), in growth on one face of the film itself, so it says nothing of nucleation on another material. Its values are calculated, and use a measurement only where they say so. The precursor and the process may never have been tried, and volatility wasn't calculated. * marks an adsorbed species, (g) a gas and (s) a solid. Formulas show which atoms are joined, and no multiple bonds.", "caveat": "In rev-vdW-DF2's tests of this slab with Cl, CO and an adatom, a finer k-mesh than the energies' moved an energy of adsorption by up to 0.008 eV (0.5%), a wider cell (where the site was the same) by 0.005 eV (0.3%), and more held layers by 0.01 eV (0.7%), where the percentages are of those energies' mean size. The clean slab has no moment in rev-vdW-DF2, but r²SCAN+rVV10 has a magnetic state that is 20 meV an atom lower, which isn't used.", "series": ["Thermal ALD on CoSi(100) with SiH2I2, in which the metal's precursor changes", "Thermal ALD on CoSi(100) from Co2(CO)8, in which the co-reactant changes", "Thermal ALD from Co2(CO)8 and SiH2I2, in which the film or its face changes"], "conditions": "Co2(CO)8 at 10 Pa for 2 s, then SiH2I2 at 100 Pa for 10 s, each followed by 5 s in vacuum. Single Co(CO)4 units are in equilibrium with larger molecules, which are taken to land as such units with no barrier.", "method": {"slab": "The slab was cut from the crystal at rev-vdW-DF2's lattice (a = 4.419 Å), and is 7.5 Å thick, with its lowest 50% of atoms held and Co and Si outermost. In rev-vdW-DF2 it had the lowest surface energy, by only 1 to 3%, of 29 endings of 6 low-index faces that aren't polar, each in its smallest cell, at chemical potentials midway between those of the film's equilibria with its two neighbouring solids.", "dft": "Plane-wave PAW DFT in our DFT code. Each adsorbed fragment and each step was calculated alone on a slab about 11 to 14 Å wide. Learned potentials proposed poses and paths, and rev-vdW-DF2 gave the structures and the adsorbates' harmonic vibrations. r²SCAN+rVV10, optB88-vdW and RPBE are single points on those. optB88-vdW is close kin to rev-vdW-DF2, so their agreement shows little. RPBE has no dispersion, and can leave a molecule unbound on those structures, which acts as a false barrier to its landing, so its kinetics means little for bulky precursors. r²SCAN+rVV10 would make this slab a magnet, so for states with a moment it ran without spin, and rev-vdW-DF2's change with spin was added. ", "network": "The steps were listed by rule: the loss of each ligand, the scissions of small fragments, chosen transfers of H and of ligands, and the ways to volatile products. A step outside that list may be faster. A metal complex or silane that any of our cycles doses is taken only in the pose in which it lands, even where a step makes it on the face. Some have a form that is lower by 0.2 to about 2 eV, so such a step can be far too slow. No step here joins C* to C2*, which can matter. ", "rates": "Harmonic transition-state theory, on the adsorbates' own modes less a saddle's lowest, with those under 50 cm⁻¹ raised to that, and ideal gases with their full entropy. There's no tunnelling, and equivalent paths count once. Diffusion and a molecule's landing in its adsorbed state are assumed to have no barrier. An atom joins or leaves a solid, with no barrier, as a bare adatom. On a flat face a lone one usually lies well above the solid, so the last ligand may leave more easily at a real step or island. A metal atom can also do so with one of the face's O, as at a kink, and in a further run with one halogen. Either can give etching, which may or may not be real. Where DFT's layers of a compound film's own elements, or of Al or Zn, gather into islands, atoms also pass straight between those and the solids, which can speed etching as well as growth, though a step's values are a lone adatom's. Other atoms first have to leave theirs.", "simulation": "Our own mean-field rate equations, with 15 sites a nm² and nothing fitted to measurements, ran from the clean face for up to 100 cycles. Residues can go on building up for thousands, so even a growth that isn't marked as still changing may later fall, or stop. By-products never return, one with a metal, Si or B but no C or H leaves no faster than its vapour pressure in that functional allows (where it isn't also a reactant, and the calculated solids and 100 Pa of O2 can make it up; RPBE's is often many powers of ten above the others', and can give false etching), and the face keeps its structure. In a cycle, residues stay on top and block the face, and a solid that their chemical potentials favour is only noted. The precursor was also run by itself, on the steps that all its cycles on this face share, and once more with its metal's carbides, nitrides, oxides and phosphides free to grow and one atomic layer of the film within reach. Any carbon of its own can also become graphite, with no barrier, in a third such run, and in no other. In those three its own O, and its N except on a nitride, are crowded as its other fragments are. No other solid has a surface of its own, so the model can miss the growth of an oxide that ends a real window. The cycles ended sooner only where they repeated exactly, or were very slow to integrate. Any others are marked as still changing if their deposit varied by over 5% plus 0.005 atoms a nm² in the last 30, unless they swing. A swing's mean can depend on the time steps. The metal and each calculated compound of the film's two elements can grow, with no barrier to nucleation or to mixing, though a bare metal atom reaches a compound only through its pure solid, and one atomic layer of the earlier film can react in each cycle, or in the whole of a reactant's run by itself. Many windows rest on that depth. Si or B that nothing takes up stays adsorbed, so its dose limits itself by assumption. Bare foreign adatoms that are under 1e-20 a site name no solid, unless the face also holds islands of them, or bare carbon chains.", "crowding": "A fragment's binding weakens as in DFT's layers of it, or of one with the same two or more atoms other than H, and steeply beyond the densest, which a small cell can make too sharp for a large ligand. Any other, and NH3, is raised by the layer's spreading pressure times its van der Waals footprint, and if it's volatile by at most its binding. Any attraction in DFT's layers is left out, unless single atoms gather into islands. A gas with a calculated vapour pressure counts as volatile above 1e-4 Pa, a sharp switch that can itself start or stop the growth. Only this cycle's own layers lend their curves, so another cycle on this face may crowd the same fragment differently. A molecule that may lie on top of the layer takes almost no room, so one that evaporates slowly can pile up past a layer. A metal complex's saddle is raised as its reactants are, and any other by the mean of its two sides. There are no hydrogen bonds between unlike species, so NH3 and H2O are hindered too much. In 5678 of our rev-vdW-DF2 calculations of a fragment or a saddle in a layer of another, made after this rule was chosen, the mean rise was 0.52 eV, and 0.80 eV by this rule, whose mean error was 0.50 eV (77% of the rises' mean size). 40% of those layers were of O, CO, Cl or F, and 75% on pure metals. A full layer can jam, since a step's products need their whole size in it, which can give a false lack of growth. Growth can be very sensitive to those sizes: making one residue 7% smaller cut one cycle's a hundredfold, and giving fragments that differ only in H their own sizes, in place of one, moved some onsets by over 200 K, in several functionals alike. The model also assumes that H crowds only H, that bare metal atoms crowd only each other, that a co-reactant's own O, N, halogen, Si, B, Al or Zn species crowd only each other (but for O beside a halide or oxide precursor), and that all the rest crowd each other. In DFT's layers those groups do crowd each other. The assumption stands in for a real layer's defects and for reactions on top of it, so the groups' amounts can add up to more than a real face holds. One further run has a single group."}, "checks_against_measurements": ["This model missed our pass mark against published processes (70% of each outcome right, and temperatures within 50 K, better than guessing their median and 75% in order). So did an earlier version, whose cases guided its changes. It ran at its own doses, on flat faces, and is fitted to no case, but wasn't built blind to any. Growth counted, self-limited or not, at any temperature that the paper tried, unless one foreign solid stayed favoured. The figures are rev-vdW-DF2's. Its new cases are too few for a pass. Of 6 processes that grew the metal, it grew it in 3, but all of those are just old cases with one more dose. In 6 that grew an oxide or a nitride, it grew no metal, but nothing else either. For 7 precursors, its temperatures of decomposition were a mean 219 K from the published ones (42% of the absolute temperature; +162 K with its sign), or 120 K (23%; +40 K) if their carbon can become graphite, against 85 K for guessing their median. Many of the published ones are only upper bounds, and one is disputed. On the old cases, which are no test of the changes, it grew the metal in 19 of the 24 that did (RPBE in 4, and rev-vdW-DF2 in 2 if every adsorbate crowds every other), and wrongly in 3 of the 11 that didn't. It was off by 78 K (16%; +58 K) in 18 lowest reported temperatures of growth, against 47 K for guessing, and by 267 K (50%; +255 K) in 8 of decomposition, or 126 K (24%; +37 K) with graphite, against 86 K. Temperatures outside 50 to 650 °C count as those ends, and without graphite 9 of the 15 precursors didn't decompose below 650 °C. Most of the processes that grew the metal burn the ligands of Ru, Rh or Ir, and none confirms the model's growth from a chloride, or of a silicide or an aluminide.", "Against the tabulated enthalpies of 26 whole reactions of 12 precursors (halides, carbonyls and RuO₄), for each molecule of precursor, the mean absolute error was 1.57 eV (47% of the mean size) in rev-vdW-DF2, 1.59 (47%) in r²SCAN+rVV10, 1.94 (57%) in optB88-vdW and 1.76 (52%) in RPBE. Every one was too far uphill in every method, so the methods' spread doesn't show this error. VASP repeated three of them in all but RPBE, and was a further 0.05 to 0.36 eV uphill (2% to 13% of the error). In rev-vdW-DF2, 93 differences between them of over 0.3 eV (5.1 on average) were 15% off, and 95% had the right sign. So rev-vdW-DF2 missed our pass mark (0.5 eV and 15%). For 3 that burn two precursors' ligands, the mean absolute error was 5.53 eV (8.9% of the mean size) in rev-vdW-DF2, 4.46 (7.1%) in r²SCAN+rVV10, 5.67 (9.1%) in optB88-vdW and 4.88 (7.8%) in RPBE. So rev-vdW-DF2 missed our pass mark (the same).", "Against 15 barriers of small molecules on Ru, Rh, Ir and NiAl, derived from measurements (three are those of functionals that match molecular beams, one of them RPBE), the mean absolute error was 0.41 eV (46% of the mean size) in rev-vdW-DF2, 0.50 (55%) in r²SCAN+rVV10, 0.35 (39%) in optB88-vdW and 0.16 (18%) in RPBE. On average rev-vdW-DF2 put the 7 from the gas 0.56 eV (77%) too low, the 5 splittings on the surface 0.29 eV (31%) too low and the 3 recombinations 0.28 eV (22%) too high. In rev-vdW-DF2, 29 differences between them of over 0.2 eV (0.87 on average) were 58% off, and 86% had the right sign. So rev-vdW-DF2 missed our pass mark (0.2 eV and 25%, with differences under 50% off and 85% right in sign). RPBE met it. Trends between faces are barely tested. No measured case had a halogen, a precursor or a large ligand, or was on Mo or a silicide.", "Against 9 binding energies of H, O and small molecules on Ru, Rh and Ir, derived from measurements, the mean absolute error was 0.33 eV (29% of the mean size) in rev-vdW-DF2, 0.49 (43%) in r²SCAN+rVV10, 0.33 (29%) in optB88-vdW and 0.29 (25%) in RPBE. In rev-vdW-DF2, all of them were too strong. RPBE's error is mostly that of NH₃ and two alkanes, which it binds too weakly or not at all. In rev-vdW-DF2, 7 differences between them of over 0.2 eV (0.61 on average) were 25% off, and 100% had the right sign. So rev-vdW-DF2 missed our pass mark (0.2 eV and 25%, with differences under 50% off and 85% right in sign). Trends between faces are barely tested. No measured case had a halogen, a precursor or a large ligand, or was on Mo or a compound."], "this_network": {"fragments": 57, "steps": {"with a saddle": 77, "with no saddle on their lowest proposed path": 5, "dropped, since a fragment of theirs falls apart by itself": 2}, "layers": 15}, "how_steps_are_given": "Each functional's list is the reaction energy and the barrier (electronic, in eV), and log10 of the rate constant per second at 200, 300 and 400 °C. All are for the bare face, and count from reactants that lie apart, so crowding changes them. A rate is the constant times each reactant's coverage, and a landing's is for one site at its dose's pressure. The bonds and the prefactor are rev-vdW-DF2's, and the prefactor goes with the electronic barrier at 300 °C. The lists of fastest steps rank only scissions, chosen transfers and desorption, and not additions or most other reverse steps, which may be faster.", "cycle": {"simulation": "rev-vdW-DF2's at 100 °C", "outcome": "self-limited growth, off the film's composition, with solid SiO2 favoured", "its last cycle's balance for each Co atom, to two figures, without traces but with side reactions, which an endless supply of gas can make huge": "0.44 Co2(CO)8(g) + 0.12 Co(CO)4(g) + 5300 SiH2I2(g) → CoSi2(s) + 2 SiI4(g) + 5300 SiI2(g) + 4 CO(g) + 5300 H2(g)", "doubt": "For its gases to leave at 100 °C, the model's crowding has to weaken their binding: SiI2's by at least 2.1 eV and SiI4's by at least 2.1 eV. On a real face they may stay, or react in another way.", "route": "One closed route along that cycle's net flows, for one unit of CoSi2. Others run beside it, so its net reaction needn't be the balance.", "net": {"reaction": "1/2 Co2(CO)8(g) + 4 SiH2I2(g) → CoSi2(s) + 2 SiI4(g) + 4 CO(g) + 4 H2(g)", "electronic energy, and free energy at 200, 300 and 400 °C with each gas at 1 bar, in eV": {"rev-vdW-DF2": [1.44, -1.91, -2.53, -3.16], "r²SCAN+rVV10": [1.67, -1.67, -2.29, -2.92], "optB88-vdW": [1.65, -1.69, -2.32, -2.94], "RPBE": [1.66, -1.68, -2.3, -2.93]}, "agreement": "The functionals agree on the sign at 300 °C, where they differ by up to 0.24 eV, or 10% of its mean size.", "by_other_methods": {"about": "Enthalpy at 298 K, partly from measurement. The gases and the solid's free atoms are in each method, in Gaussians, with rev-vdW-DF2's vibrations. The atoms condense by their elements' measured enthalpies of sublimation (CRC Handbook, 2000), and a compound forms from its elements in rev-vdW-DF2. It has no spin–orbit coupling, whose lowering of a heavy atom would put deposition further downhill. No rate or simulation uses it. Against the tabulated enthalpies of 12 reductions of gaseous halides and oxides by H₂, the mean absolute error was 0.46 eV (20% of the mean size) in ωB97M-V, 0.55 (23%) in ωB97M(2) and 0.35 (15%) in CCSD(T). So ωB97M-V missed our pass mark (0.5 eV and 15%). On the 26 reactions by which the slabs' methods were checked, the mean absolute error was 0.72 eV (21% of the mean size) in ωB97M-V, 0.85 (25%) in ωB97M(2) and 0.32 (9.4%) in CCSD(T). On the 3 that burn ligands, the mean absolute error was 1.68 eV (2.7% of the mean size) in ωB97M-V, 1.68 (2.7%) in ωB97M(2) and 0.32 (2.1%) in CCSD(T) (on the 1 that gave a value). No scored case had Rh or Ir. The double hybrid ωB97M(2) can break down on Ni and Co complexes: it gives 4.0 eV for Ni(CO)4 → Ni + 4 CO, over twice CCSD(T)'s 1.9. No scored case had Co.", "enthalpy_at_25_°C_eV": {"ωB97M-V": -1.25, "ωB97M(2)": 2.48}}}, "doses": [{"dose": "Co2(CO)8", "sum": "1/2 Co2(CO)8(g) → Co(CO)2* + 2 CO(g)", "steps": [{"step": "Co2(CO)8(g) → 2 Co(CO)2* + 4 CO*", "times": "1/2", "note": "No minimum was found for Co(CO)4*, whose pieces stand for it.", "rev-vdW-DF2": [-8.36, 0.0, 3.6, 2.5, 0.4], "r²SCAN+rVV10": [-9.05, 0.0, 2.9, 0.5, -1.3], "optB88-vdW": [-8.26, 0.0, 3.5, 2.0, -0.1], "RPBE": [-6.57, 0.0, -2.9, -4.4, -5.5]}, {"step": "CO* → CO(g)", "times": "2", "rev-vdW-DF2": [2.08, 2.08, -5.6, -1.9, 0.6], "r²SCAN+rVV10": [2.26, 2.26, -7.5, -3.5, -0.7], "optB88-vdW": [2.04, 2.04, -5.2, -1.6, 0.9], "RPBE": [1.72, 1.72, -1.7, 1.3, 3.4], "log10_prefactor": 16.4}]}, {"dose": "SiH2I2", "sum": "Co(CO)2* + 4 SiH2I2(g) → CoSi2(s) + 2 SiI4(g) + 2 CO(g) + 4 H2(g)", "steps": [{"step": "Co(CO)2* → Co(CO)* + CO*", "note": "Its lowest proposed path had no saddle. Any further barrier is the height of a pose on that path over the lowest one.", "rev-vdW-DF2": [0.09, 9.2, 10.0, 10.6], "r²SCAN+rVV10": [0.05, 9.4, 10.2, 10.8], "optB88-vdW": [0.11, 9.5, 10.3, 10.8], "RPBE": [0.04, 0.32, 9.9, 10.6, 11.1], "log10_prefactor": 13.4}, {"step": "SiH2I2(g) → SiH2I2*", "times": "4", "rev-vdW-DF2": [-2.5, 0.0, 4.7, 4.6, 4.6], "r²SCAN+rVV10": [-2.73, 0.0, 4.7, 4.6, 4.6], "optB88-vdW": [-2.39, 0.0, 4.7, 4.6, 4.6], "RPBE": [-1.22, 0.0, 4.7, 4.6, 4.6]}, {"step": "SiH2I2* → SiHI2* + H*, with no saddle by assumption", "times": "4", "note": "Many starts of SiH2I2* fell apart as they relaxed on the learned potential PET-MAD, so the simulation lets it split and rejoin with no saddle, beside any path that has one. DFT didn't test that.", "reaction_energy_eV": {"rev-vdW-DF2": -0.23, "r²SCAN+rVV10": -0.28, "optB88-vdW": -0.1, "RPBE": -0.15}}, {"step": "SiHI2* → SiI2* + H*", "times": "4", "rev-vdW-DF2": [-0.05, 0.02, 13.0, 13.0, 13.1], "r²SCAN+rVV10": [0.01, 0.05, 12.7, 12.8, 12.9], "optB88-vdW": [-0.08, 0.03, 13.0, 13.0, 13.0], "RPBE": [-0.06, 0.03, 12.9, 12.9, 13.0], "bonds_at_the_saddle": "Si–H 2.20 Å", "log10_prefactor": 13.2}, {"step": "SiI2* → SiI* + I*", "times": "2", "rev-vdW-DF2": [0.05, 0.17, 10.7, 11.0, 11.2], "r²SCAN+rVV10": [0.06, 0.26, 9.7, 10.2, 10.5], "optB88-vdW": [0.02, 0.14, 11.0, 11.3, 11.5], "RPBE": [-0.04, 0.17, 10.7, 11.0, 11.2], "bonds_at_the_saddle": "Si–I 3.30 Å", "log10_prefactor": 12.5}, {"step": "Co(CO)* → Co* + CO*", "note": "Its lowest proposed path had no saddle. Any further barrier is the height of a pose on that path over the lowest one.", "rev-vdW-DF2": [0.09, 7.7, 8.4, 9.0], "r²SCAN+rVV10": [0.12, 0.37, 8.2, 8.9, 9.3], "optB88-vdW": [0.06, 0.39, 7.9, 8.6, 9.1], "RPBE": [-0.01, 0.46, 7.2, 8.1, 8.7], "log10_prefactor": 12.1}, {"step": "SiI* → Si* + I*", "times": "2", "rev-vdW-DF2": [0.16, 0.19, 10.3, 10.7, 10.9], "r²SCAN+rVV10": [0.12, 0.2, 10.2, 10.6, 10.8], "optB88-vdW": [0.15, 0.16, 10.6, 10.9, 11.1], "RPBE": [0.1, 0.16, 10.6, 10.9, 11.1], "bonds_at_the_saddle": "Si–I 4.33 Å", "log10_prefactor": 12.3}, {"step": "SiI2* + I* → SiI3*", "times": "2", "note": "Its lowest proposed path had no saddle. Any further barrier is the height of a pose on that path over the lowest one.", "rev-vdW-DF2": [0.58, 0.58, 6.7, 7.9, 8.7], "r²SCAN+rVV10": [0.69, 0.69, 5.5, 6.9, 7.9], "optB88-vdW": [0.46, 0.46, 8.0, 8.9, 9.6], "RPBE": [8.3, 9.0, 9.5], "log10_prefactor": 13.0}, {"step": "SiI3* + I* → SiI4*", "times": "2", "note": "In DFT further bonds parted beyond its top.", "rev-vdW-DF2": [0.12, 0.13, 11.3, 11.5, 11.7], "r²SCAN+rVV10": [0.23, 0.27, 9.8, 10.3, 10.6], "optB88-vdW": [0.09, 0.13, 11.2, 11.5, 11.7], "RPBE": [0.55, 0.56, 6.6, 7.7, 8.4], "bonds_at_the_saddle": "Si–I 3.12 Å", "log10_prefactor": 12.6}, {"step": "SiI4* → SiI4(g)", "times": "2", "rev-vdW-DF2": [3.47, 3.47, -19.6, -13.3, -9.0], "r²SCAN+rVV10": [3.54, 3.54, -20.4, -14.0, -9.5], "optB88-vdW": [3.48, 3.48, -19.7, -13.4, -9.0], "RPBE": [1.45, 1.45, 1.9, 4.5, 6.2], "log10_prefactor": 17.2}, {"step": "CO* → CO(g)", "times": "2", "values": "as above"}, {"step": "2 H* → H2*", "times": "4", "rev-vdW-DF2": [-0.21, 0.22, 11.6, 12.0, 12.3], "r²SCAN+rVV10": [-0.26, 0.16, 12.2, 12.5, 12.7], "optB88-vdW": [-0.2, 0.26, 11.1, 11.6, 11.9], "RPBE": [-0.21, 0.26, 11.1, 11.6, 11.9], "bonds_at_the_saddle": "H–H 1.97 Å", "log10_prefactor": 13.9}, {"step": "H2* → H2(g)", "times": "4", "rev-vdW-DF2": [0.66, 0.66, 8.5, 9.6, 10.3], "r²SCAN+rVV10": [0.83, 0.83, 6.6, 8.0, 9.0], "optB88-vdW": [0.59, 0.59, 9.2, 10.2, 10.8], "RPBE": [0.44, 0.44, 10.8, 11.5, 11.9], "log10_prefactor": 15.3}, {"step": "Co* → Co(s)", "note": "r²SCAN+rVV10's energy is left out, since the adatom's borrowed change with spin wouldn't cancel against the solid's own. That functional's simulation still uses it.", "reaction_energy_eV": {"rev-vdW-DF2": -1.12, "optB88-vdW": -1.08, "RPBE": -0.96}}, {"step": "1/2 Co(s) + Si* → 1/2 CoSi2(s)", "times": "2", "reaction_energy_eV": {"rev-vdW-DF2": -0.59, "r²SCAN+rVV10": -0.55, "optB88-vdW": -0.58, "RPBE": -0.57}}]}]}, "competing_reactions": {"fastest_steps_of_each_reactant_and_ligand": {"SiH2I2*": [{"step": "SiH2I2* → SiHI2* + H*, with no saddle by assumption", "values": "as above"}, {"step": "SiH2I2* → SiH2I* + I*", "rev-vdW-DF2": [-0.47, 0.1, 11.1, 11.3, 11.4], "r²SCAN+rVV10": [-0.58, 0.14, 10.7, 11.0, 11.2], "optB88-vdW": [-0.39, 0.09, 11.2, 11.4, 11.5], "RPBE": [-0.49, 0.12, 10.9, 11.1, 11.3], "bonds_at_the_saddle": "I–Si 3.36 Å", "log10_prefactor": 12.2}, {"step": "SiH2I2* → SiHI2* + H*", "rev-vdW-DF2": [-0.23, 0.61, 6.7, 7.8, 8.6], "r²SCAN+rVV10": [-0.28, 0.73, 5.3, 6.7, 7.6], "optB88-vdW": [-0.1, 0.56, 7.2, 8.2, 8.9], "RPBE": [-0.15, 0.61, 6.6, 7.7, 8.5], "bonds_at_the_saddle": "Si–H 2.95 Å", "log10_prefactor": 13.1}, {"step": "SiH2I2* → SiH2I2(g)", "rev-vdW-DF2": [2.5, 2.5, -9.2, -4.6, -1.5], "r²SCAN+rVV10": [2.73, 2.73, -11.6, -6.7, -3.2], "optB88-vdW": [2.39, 2.39, -8.0, -3.7, -0.7], "RPBE": [1.22, 1.22, 4.5, 6.6, 8.1], "log10_prefactor": 17.3}], "CO*": [{"step": "CO* → CO(g)", "values": "as above"}, {"step": "CO* → C* + O*", "rev-vdW-DF2": [1.45, 2.74, -16.5, -11.6, -8.1], "r²SCAN+rVV10": [1.52, 2.84, -17.6, -12.5, -8.9], "optB88-vdW": [1.36, 2.79, -17.1, -12.0, -8.5], "RPBE": [2.04, 3.03, -19.7, -14.2, -10.3], "bonds_at_the_saddle": "C–O 1.86 Å", "log10_prefactor": 12.5}]}, "the_precursor_alone": {"about": "One dose and purge of the precursor on the clean face at 400 °C, in rev-vdW-DF2's simulation.", "gases_given_off_less_taken_up_per_nm2": {"CO(g)": 620000, "Co(CO)4(g)": -160000, "Co2(CO)8(g)": -81}, "left_on_each_nm2": {"Co*": 0.12}, "one_of_its_routes": "Co(CO)4(g) → Co(s) + 4 CO(g)", "steps": [{"step": "Co(CO)4(g) → Co(CO)2* + 2 CO*", "note": "No minimum was found for Co(CO)4*, whose pieces stand for it.", "rev-vdW-DF2": [-5.04, 0.0, 2.8, 3.7, 3.7], "r²SCAN+rVV10": [-5.26, 0.0, 3.7, 3.7, 3.7], "optB88-vdW": [-4.95, 0.0, 3.1, 3.7, 3.7], "RPBE": [-3.74, 0.0, 3.8, 3.7, 3.7]}, {"step": "Co(CO)2* → Co(CO)* + CO*", "values": "as above"}, {"step": "Co(CO)* → Co* + CO*", "values": "as above"}, {"step": "CO* → CO(g)", "times": "4", "values": "as above"}, {"step": "Co* → Co(s)", "values": "as above"}]}, "by_thermodynamics": {"about": "Each reactant's most favourable overall reaction by itself or with the film, whatever its rate, among the calculated solids and this network's gases, by rev-vdW-DF2's free energy at 300 °C.", "Co2(CO)8": {"reaction": "5 CoSi(s) + Co(CO)4(g) → 3 Co2Si(s) + 2 SiO2(s) + 4 C(s)", "electronic energy, and free energy at 200, 300 and 400 °C with each gas at 1 bar, in eV": {"rev-vdW-DF2": [-10.47, -8.65, -8.3, -7.95], "r²SCAN+rVV10": [-11.63, -9.82, -9.47, -9.12], "optB88-vdW": [-11.16, -9.34, -8.99, -8.64], "RPBE": [-7.82, -6.01, -5.66, -5.31]}, "agreement": "The functionals agree on the sign at 300 °C, where they differ by up to 3.81 eV, or 47% of its mean size."}, "SiH2I2": {"reaction": "1/2 CoSi(s) + SiH2I2(g) → 1/2 CoSi2(s) + 1/2 SiI4(g) + H2(g)", "electronic energy, and free energy at 200, 300 and 400 °C with each gas at 1 bar, in eV": {"rev-vdW-DF2": [-0.2, -0.44], "r²SCAN+rVV10": [-0.19, -0.37, -0.4, -0.43], "optB88-vdW": [-0.16, -0.34, -0.37], "RPBE": [-0.01, -0.19, -0.22, -0.25]}}}, "decomposition_in_the_gas": {"method": "Single points in Gaussian bases in our DFT code, on PBE0-D3(BJ) structures, for the single steps that a search with the learned potential OrbMol-v2 found likeliest. Saddles have transition-state theory's rates, and bonds that break without one a ceiling, from rejoining at every collision. The rates are for 10 Pa of the vapour in 100 Pa of N2, and are forward ones alone, so less is lost where the products rejoin. Surfaces, chains and routes of several steps aren't counted, and can be far faster. Against 5 measured rates of silanes' and aluminium alkyls' eliminations at high pressure, the rates were off by a mean factor of 18.1 in ωB97M-V, 19.8 in PBE0-D3(BJ) and 86.0 in r²SCAN-D4. As free-energy barriers, in ωB97M-V, 8 differences between them of over 0.2 eV (0.68 on average) were 29% off, and 100% had the right sign. So ωB97M-V missed our pass mark (tenfold, with differences under 50% off and 85% right in sign). No transition metal's rate was checked, nor the slowing at low pressure. These rates aren't in the simulation.", "Co2(CO)8": {"fastest_at_400_°C": "Co(CO)4 → Co(CO)3 + CO", "doubts": ["Some of these results are doubtful; see the notes after them."], "log10 of a ceiling on the calculated channels' forward rate per second at 200, 300 and 400 °C": {"ωB97M-V": [3.9, 5.0, 5.7], "PBE0-D3(BJ)": [2.6, 4.2, 5.1], "r²SCAN-D4": [4.0, 2.8, 4.0], "ωB97M(2)": [-4.2, -0.1, 2.8], "CCSD(T)": [4.8, 3.4, 4.5]}, "note": "The rate also counts the bridged molecule's own channels, which fade as it splits, so it can fall with temperature.", "notes_on_the_results": {"doubts": ["ωB97M-V's energy of Co(CO)4 → Co(CO)3 + CO is 36 kJ/mol below CCSD(T)'s 147 (both electronic), so the main value is unsure.", "Either side may be wrong."]}}, "SiH2I2": {"fastest_at_400_°C": "SiH2I2 → SiHI + HI", "log10 of the calculated channels' forward rate per second at 200, 300 and 400 °C": {"ωB97M-V": [-13.2, -8.7, -5.7], "PBE0-D3(BJ)": [-14.2, -9.5, -6.2], "r²SCAN-D4": [-14.1, -9.3, -6.1], "ωB97M(2)": [-13.8, -9.3, -6.1], "CCSD(T)": [-13.5, -9.0, -5.8]}}}}, "simulated_growth": {"about": "Simulated every 25 °C. Growth is the metal's atoms a nm² in the last cycle, and counts from 0.15. It's unlimited, as in chemical vapour deposition, if it's over 30 or if a dose of the precursor by itself still deposits over a quarter as much after 200 to 1,900 s of it, on the shared steps, which lack any traps or routes that this cycle's add. That deposit may then still be changing, by tenfold or more. What one reactant deposits otherwise is named at about that share, and etching is a net loss of the metal. Such rates assume an endless supply of gas. Self-limited growth needn't be saturated, since the cycle may clear the residues that stop a reactant by itself. A window is where growth is self-limited, the metal's share of the deposit is within 9 at.% of the film's, the precursor doesn't go on depositing with its residues, and no foreign solid is named. One is named only if it's favoured at the end of every dose (in unlimited growth, of the precursor's), among the elements and the incomplete set of compounds, nearly all binary, that were calculated. The face also has to hold over one atom a nm² of each of its foreign elements, even if only in whole ligands, so a solid may be favoured within a window too. Of several, the one that gains most for each of its atoms is named, though another may be more stable. Where the cycles swing, and no solid passes that test in all of them, one that passes it in over half of them is named. All four functionals put every checked deposition from a halide, a carbonyl or RuO4 too far uphill, by about half of its enthalpy's mean size, so a lack of growth, or etching, may be false even where they agree.", "doubt": "At 650 °C in RPBE the deposit's ratio of Si to Co is over an eighth off 1, so some or all of it is another silicide or the metal, though it counts as CoSi. Any metal from the precursor by itself grows at this compound face's rates, though it would soon cover the face, so such growth may be false. The precursor's carbon has no sink in the model's main runs, so any that stays shuts the face, and limits the growth by assumption. A lack of deposition by the precursor alone, or a window's upper end, is therefore no sign that it's stable. In the other limit, if its carbon can also become graphite with no barrier, which may be too easy, the precursor alone first goes on depositing at 125 °C in rev-vdW-DF2. Only bare C atoms and chains become graphite, so any other fragments can jam the face, and delay that by over 100 K. ", "rev-vdW-DF2": {"outcomes": {"50 to 75 °C": "no growth of CoSi", "100 °C": "self-limited growth, off the film's composition, with solid SiO2 favoured", "125 to 175 °C": "unlimited growth, off the film's composition, with solid SiO2 favoured", "200 to 650 °C": "unlimited growth, off the film's composition, with solid C favoured"}, "°C": [100, 150, 200, 250, 300, 350, 400], "Co in a cycle": [0.87, 7.5, 150, 4300, 160000, 160000], "Si in a cycle": [1.7, 8.1, 15, 310, 8600, 320000, 310000], "Co from the precursor alone, with no sink for its carbon": [0, 7.5, 150, 4300, 160000, 160000], "Co from the precursor alone, if its residues can form solids, and its carbon graphite, with no barrier": [0, 7.5, 150, 4300, 160000, 160000], "C left in broken ligands by its first dose": [0, 0, 0, 0, 0, 0, 0], "at_75_°C_where_the_cycles_give_no_growth": {"left_on_each_nm2": {"Si*": 15}, "most_limiting_step": "Co(CO)2* → Co(CO)* + CO*, in the dose and purge of SiH2I2. Its barrier on the bare face is 0.38 eV. Made ten times faster both ways, it raises the growth a few cycles later from 0.0001 to 0.059, the most of 13 tried that pile up no residue. Over the last 20 of 200 more cycles the mean growth is 0.059 with that haste, and 0.0001 without."}}, "r²SCAN+rVV10": {"outcomes": {"50 to 100 °C": "no growth of CoSi", "150 to 175 °C": "unlimited growth, off the film's composition, with solid SiO2 favoured", "200 to 650 °C": "unlimited growth, off the film's composition, with solid C favoured"}, "°C": [100, 150, 200, 250, 300, 350, 400], "Co in a cycle": [0, 160000, 160000], "Si in a cycle": [0, 8.1, 320000, 310000], "Co from the precursor alone, with no sink for its carbon": [0, 160000, 160000], "Co from the precursor alone, if its residues can form solids, and its carbon graphite, with no barrier": [0, 160000, 160000], "C left in broken ligands by its first dose": [0, 0, 0, 0, 0, 0, 0], "at_100_°C_where_the_cycles_give_no_growth": {"most_limiting_step": "Co(CO)2* → Co(CO)* + CO*, in the dose and purge of SiH2I2. Its barrier on the bare face is 0.36 eV. Made ten times faster both ways, it raises the growth a few cycles later from 0.00057 to 0.61, the most of 16 tried that pile up no residue. Over the last 20 of 200 more cycles the mean growth is 0.61 with that haste, and 0.00057 without."}}, "optB88-vdW": {"outcomes": {"50 to 75 °C": "no growth of CoSi", "100 °C": "self-limited growth, off the film's composition, with solid SiO2 favoured", "125 to 175 °C": "unlimited growth, off the film's composition, with solid SiO2 favoured", "200 to 650 °C": "unlimited growth, off the film's composition, with solid C favoured"}, "°C": [100, 150, 200, 250, 300, 350, 400], "Co in a cycle": [1.3, 7.1, 150, 4800, 160000, 160000], "Si in a cycle": [2.4, 8.1, 310, 9600, 320000, 310000], "Co from the precursor alone, with no sink for its carbon": [0, 7.1, 150, 4800, 160000, 160000], "Co from the precursor alone, if its residues can form solids, and its carbon graphite, with no barrier": [0, 7.1, 150, 4800, 160000, 160000], "C left in broken ligands by its first dose": [0, 0, 0, 0, 0, 0, 0], "at_75_°C_where_the_cycles_give_no_growth": {"left_on_each_nm2": {"Si*": 13}, "most_limiting_step": "Co(CO)2* → Co(CO)* + CO*, in the dose and purge of SiH2I2. Its barrier on the bare face is 0.35 eV. Made ten times faster both ways, it raises the growth a few cycles later from 8.3e-05 to 0.068, the most of 15 tried that pile up no residue. Over the last 20 of 200 more cycles the mean growth is 0.068 with that haste, and 8.3e-05 without."}}, "RPBE": {"outcomes": {"50 to 100 °C": "unlimited growth, off the film's composition", "125 to 150 °C": "unlimited growth, off the film's composition, with solid SiO2 favoured", "175 to 250 °C": "unlimited growth, off the film's composition", "275 to 400 °C": "unlimited growth, off the film's composition, with solid C favoured", "425 °C": "unlimited growth, with solid C favoured", "450 to 525 °C": "unlimited growth, off the film's composition, with solid C favoured", "550 to 625 °C": "unlimited growth, off the film's composition", "650 °C": "unlimited growth"}, "°C": [100, 150, 200, 250, 300, 350, 400], "Co in a cycle": [42, 1800, 30000, 180000, 170000, 160000, 150000], "Si in a cycle": [83, 3500, 7000, 12000, 20000, 38000, 82000], "Co from the precursor alone, with no sink for its carbon": [42, 1800, 30000, 180000, 170000, 160000, 160000], "Co from the precursor alone, if its residues can form solids, and its carbon graphite, with no barrier": [42, 1800, 30000, 180000, 170000, 160000, 160000], "C left in broken ligands by its first dose": [0, 0, 0, 0, 0, 0, 0]}, "rev-vdW-DF2, if every adsorbate crowds every other": {"50 to 75 °C": "no growth of CoSi", "100 °C": "self-limited growth, off the film's composition", "125 °C": "unlimited growth, off the film's composition, with solid SiO2 favoured", "150 °C": "unlimited growth, off the film's composition", "175 °C": "no growth of CoSi", "200 to 300 °C": "unlimited growth, off the film's composition", "325 to 650 °C": "unlimited growth, off the film's composition, with solid C favoured"}, "rev-vdW-DF2, if a metal atom can join or leave the film with one halogen, as at a kink": {"50 to 75 °C": "no growth of CoSi", "100 °C": "self-limited growth, off the film's composition, with solid SiO2 favoured", "125 to 175 °C": "unlimited growth, off the film's composition, with solid SiO2 favoured", "200 to 650 °C": "unlimited growth, off the film's composition, with solid C favoured"}}, "one_simulated_cycle": {"about": "Cycle 18 of rev-vdW-DF2's simulation at 100 °C, on each nm². Only the largest amounts are given.", "doses": [{"dose": "Co2(CO)8", "gases_given_off_less_taken_up": {"CO(g)": 2.8, "Co(CO)4(g)": -0.11}, "left_after_its_purge": {"Si*": 13, "Co(CO)2*": 4.0}, "change_in_solids": {}}, {"dose": "SiH2I2", "gases_given_off_less_taken_up": {"SiH2I2(g)": -4600, "H2(g)": 4600, "SiI2(g)": 4600, "SiI4(g)": 1.7, "CO(g)": 0.64, "I2(g)": 0.0051}, "left_after_its_purge": {"Si*": 13, "Co(CO)2*": 3.1, "CO*": 1.1}, "change_in_solids": {"CoSi2(s)": 0.87}}]}, "simulated_window_up_to_400_°C": {"rev-vdW-DF2": "none", "r²SCAN+rVV10": "none", "optB88-vdW": "none", "RPBE": "none", "agreement": "No functional has one.", "rev-vdW-DF2, if every adsorbate crowds every other": "none", "rev-vdW-DF2, if a metal atom can join or leave the film with one halogen, as at a kink": "none", "self-limited growth, without the window's other conditions": {"rev-vdW-DF2": "100 °C", "r²SCAN+rVV10": "125 °C", "optB88-vdW": "100 °C", "RPBE": "none"}}}